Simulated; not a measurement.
{"formula": "YC2", "space_group": "I4/mmm", "property": "core-level shift in X-ray photoemission", "of": {"line": "C 1s", "reference": "graphite, in space group 194"}, "method": {"name": "r²SCAN without spin–orbit coupling, with a core electron lifted to the Fermi level on one atom in a supercell of 48 atoms, and the valence electrons relaxed (ΔSCF). Our own script subtracts the reference crystal's result", "program": "VASP 6.6.1", "known_error": "In our tests on 43 lines of metals it missed the measured shifts by 0.3 eV on average, and Pd's and Pt's in intermetallics were about 0.6 too high."}, "notes": ["A positive shift is a higher binding energy than the reference's. The initial-state part is from the level's depth in the ground state, and the screening part is positive where the hole is screened less well than in the reference. Satellites, vibrations and surfaces are left out.", "The level's depth is from the crystal's own cell, and the screening part from two runs of the supercell with the same settings, with the hole and without. There the hole's atom is a species of its own, and the others may have softer PAW files.", "The reference was calculated at its measured structure.", "The remaining notes are on the crystal's structure and ground state.", "A real form can lie above another if it is made at high pressure or temperature. DFT can also misrank two forms, as r²SCAN puts rutile above anatase, and hcp Co above bcc."], "caution": "The crystal's structure or ground state is in some doubt; see the notes after the results.", "structure": {"cell": {"a": 3.676, "c": 6.186}, "sites": [["Y", "2a", 0, 0, 0], ["C", "4e", 0, 0, 0.3955]], "relaxed_in": "r²SCAN", "starting_structure": "a measured one from the Crystallography Open Database"}, "values": {"binding_energy_from_the_fermi_level_eV": 282.92, "binding_energy_shift_eV": -1.48, "initial_state_part_eV": -0.4, "screening_part_eV": -1.08, "counted_from": "the Fermi level", "reference_counted_from": "the Fermi level"}, "ground_state": {"method": "r²SCAN", "program": "our DFT code", "energy_above_hull_meV_per_atom": 53, "magnetic_order": "none"}, "notes_on_the_results": {"notes": ["The remaining notes are on the crystal's structure and ground state.", "Another structure of this formula, one from OQMD in space group C2/m, lies 20 meV per atom below the crystal."]}, "run_times": {"this_property": ["VASP, r²SCAN ground state with its core levels, 2 runs: 23 s (4 atoms, 7,290 k-points) and 38 s (3 atoms, 5,488 k-points) on 16 vCPUs (AMD EPYC).", "VASP, r²SCAN ΔSCF core-level binding energy from a ground state and a core-hole run, 2 runs: 5.4 min (48 atoms, 45 k-points) and 6.3 min (96 atoms, 48 k-points) on 16 vCPUs (AMD EPYC).", "Together these used 3.4 vCPU-hours.", "Its runs, timed or not, include those on its reference."]}}